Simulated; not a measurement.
{"formula": "C4H10AuO2PSe2", "space_group": "Iba2", "property": "relaxed structure and formation energy", "method": {"name": "r²SCAN+rVV10", "program": "dft", "known_error": "On molecular and organic crystals with hydrogen in our tests, none with a Hubbard U, it put 14 formation energies 0.1 eV per atom below their measured enthalpies, and made volumes 5% too small, on average. Its competing phases and elements may have used any of our builds. Put on one zero, their energies agreed within 0.13 meV per atom in nine of ten, but about one magnetic run in fifty ended in another state."}, "notes": ["The values with spin–orbit coupling rest on a further run, with no atom moved. All the others leave it out.", "The hull is built from a list of measured and predicted phases of these elements, in the same method. Most of those were relaxed by a learned potential and then loosely by DFT, which in a few left the potential's cell as it was.", "In our tests the cohesive energies of 22 transition metals missed by 0.4 eV per atom on average, and a compound carries its elements' errors in proportion.", "The formation energy leaves out zero-point energy, which matters with so much hydrogen.", "An organic compound can lie far above the hull and still keep, since its bonds change only over high barriers.", "The groups are judged by their atoms' distances, and leave out bonds to metals.", "A label such as Au1 counts that element's sites, in the structure's order.", "Our list of phases has no other structure of this formula, so none was compared.", "In our tests on compounds of Rh, Ir, Pd, Pt or Au with oxygen or a halogen, the gap in r²SCAN+rVV10 was typically 30 to 50% narrower than HSE06's, which may itself be too wide.", "With spin–orbit coupling a gap in r²SCAN+rVV10 is usually too narrow, so it needn't be nearer the real one than the gap without."], "caution": "Some of these results are doubtful; see the notes after them.", "structure": {"cell": {"a": 8.687, "b": 18.321, "c": 11.77}, "sites": [["Au", "4a", 0, 0, -0.0004], ["Au", "4a", 0, 0, 0.2485], ["H", "8c", -0.0048, 0.3895, 0.2913], ["H", "8c", 0.0019, 0.2186, 0.5831], ["H", "8c", 0.0122, 0.1508, 0.9753], ["H", "8c", 0.0638, 0.274, 0.3986], ["H", "8c", 0.0585, 0.4481, 0.1799], ["H", "8c", 0.1127, 0.3103, 0.9475], ["H", "8c", 0.1115, 0.2428, 0.8388], ["H", "8c", 0.1847, 0.2942, 0.219], ["H", "8c", 0.2528, 0.3592, 0.1186], ["H", "8c", 0.224, 0.1241, 0.7655], ["C", "8c", 0.047, 0.3913, 0.2069], ["C", "8c", 0.06, 0.2024, 0.0065], ["C", "8c", 0.056, 0.2609, 0.917], ["C", "8c", 0.1991, 0.3524, 0.2018], ["P", "8c", 0.2266, 0.3799, 0.6049], ["O", "8c", 0.0562, 0.3538, 0.6283], ["O", "8c", 0.2204, 0.1907, 0.0376], ["Se", "8c", 0.1494, 0.1116, 0.2657], ["Se", "8c", 0.2237, 0.4752, 0.4935]], "relaxed_in": "r²SCAN+rVV10", "before_relaxation": {"source": "a measured one from the Crystallography Open Database", "space_group": "Iba2", "cell": {"a": 8.753, "b": 19.252, "c": 11.952}, "sites": [["Au", "4a", 0, 0, 0], ["Au", "4a", 0, 0, 0.2463], ["H", "8c", 0.0041, 0.3979, 0.2759], ["H", "8c", 0.0073, 0.2127, 0.5724], ["H", "8c", 0.0138, 0.157, 0.9778], ["H", "8c", 0.0455, 0.262, 0.3978], ["H", "8c", 0.0514, 0.4418, 0.1704], ["H", "8c", 0.0945, 0.2969, 0.9572], ["H", "8c", 0.1212, 0.2414, 0.8632], ["H", "8c", 0.175, 0.3118, 0.224], ["H", "8c", 0.2219, 0.3553, 0.1186], ["H", "8c", 0.2384, 0.1175, 0.7388], ["C", "8c", 0.0397, 0.395, 0.1992], ["C", "8c", 0.0565, 0.199, 0.0098], ["C", "8c", 0.0567, 0.2547, 0.9245], ["C", "8c", 0.1875, 0.3579, 0.1947], ["P", "8c", 0.2359, 0.3817, 0.6075], ["O", "8c", 0.0707, 0.3565, 0.6311], ["O", "8c", 0.2102, 0.1854, 0.049], ["Se", "8c", 0.1451, 0.1056, 0.2652], ["Se", "8c", 0.2322, 0.4694, 0.4935]]}}, "values": {"formation_energy_eV_per_atom": -0.375, "energy_above_hull_meV_per_atom": 108, "cohesive_energy_eV_per_atom": 4.01, "band_gap_eV": 1.9, "gap_is_direct": true, "least_direct_gap_eV": 1.9, "density_g_per_cm3": 3.38, "volume_Å3_per_atom": 11.71, "magnetic_order": "none", "formation_energy_with_spin_orbit_eV_per_atom": -0.373, "band_gap_with_spin_orbit_eV": 1.78, "least_direct_gap_with_spin_orbit_eV": 1.78, "covalent_groups_of_non_metals_per_formula_unit": {"C4H10O2PSe2": 1}, "dimensions_of_bonding": 1, "is_polar": true, "nearest_neighbours_Å": {"H–C": 1.09, "C–O": 1.46, "P–O": 1.58, "P–Se": 2.18, "Au–Se": 2.43}, "neighbours": {"Au1 and Au2": "2 Se at 2.43 to 2.44 Å (170 to 177° apart) and 2 Au at 2.93 to 2.96 Å", "H1, H2, H3, H4, H5, H6, H7, H8, H9 and H10": "1 C at 1.09 to 1.10 Å", "C1 and C2": "2 H at 1.09 to 1.10 Å (109° apart), 1 O at 1.46 Å and 1 C at 1.50 Å (O–C–C 107 to 108°)", "C3 and C4": "3 H at 1.09 Å and 1 C at 1.50 Å", "P": "2 O at 1.58 Å (96° apart) and 2 Se at 2.18 Å", "O1 and O2": "1 C at 1.46 Å and 1 P at 1.58 Å (C–O–P 122 to 123°)", "Se1 and Se2": "1 P at 2.18 Å and 1 Au at 2.43 to 2.44 Å (P–Se–Au 97 to 105°)"}, "lowest_mixture_of_other_formulas": [{"formula": "CH4", "space_group": "I-43m", "share_of_atoms": 0.417, "formation_energy_eV_per_atom": -0.258, "structure_is_from": "the Materials Project"}, {"formula": "CH5PO3", "space_group": "P2_1/c", "share_of_atoms": 0.333, "formation_energy_eV_per_atom": -1.091, "structure_is_from": "the Materials Project"}, {"formula": "AuPSe4", "space_group": "P-1", "share_of_atoms": 0.1, "formation_energy_eV_per_atom": -0.07, "structure_is_by_analogy": true}, {"formula": "C", "share_of_atoms": 0.083}, {"formula": "AuSe", "space_group": "C2/m", "share_of_atoms": 0.067, "formation_energy_eV_per_atom": -0.088, "structure_is_from": "the Materials Project"}], "energy_above_that_mixture_meV_per_atom": 108}, "measured": ["Measured at an unlisted temperature: a = 8.753 Å, b = 19.252 Å and c = 11.952 Å (Inorganic Chemistry, 2010; COD 4316476). The relaxed volume is 7.0% smaller. In the measured cell, the relaxed fractional coordinates put every atom but H within 0.19 Å of its measured place, and every H within 0.38 Å. A measured place of H is often rough, above all where it was found with X-rays, which hardly see H and put it too near the atom that it is bonded to. One P atom's 2 nearest O in the measured crystal lie at a mean of 1.55 Å, and in the relaxed one the same atoms lie at a mean of 1.58 Å. Either the calculation or the measurement may be at fault, since published coordinates are often much less sure than the cell."], "notes_on_the_results": {"notes": ["DFT reaches this structure both by itself and after a learned potential has taken the relaxation's first steps. No distortion of lower symmetry was looked for, except any that an order of spins or orbitals brings, so the crystal may be unstable against one.", "Its volume ends 7% smaller than in the measured structure from which it began. The calculation leaves out thermal and zero-point expansion.", "The strongest bonds, judged by their lengths, form chains, and the shortest contact between those is H–H at 2.16 Å. Between atoms other than H it is C–O at 3.17 Å.", "The formation energy is relative to fcc Au, H₂ molecules, graphite, black P (measured enthalpies usually start from red P or else from white P, which lies higher), O₂ molecules and trigonal Se.", "No moments survive from a start with parallel spins.", "The band gap is direct, at the zone-boundary point k = (0.5, 0.5, 0). Here k is in the reciprocal axes of the conventional cell.", "Its band edges weren't searched for again with spin–orbit coupling, so its gap with that may be too wide."]}, "run_times": {"relaxation_and_ground_state": ["The learned potential PET-MAD, first guess at the structure, which DFT may not use (80 atoms): 36 s on 4 vCPUs (AMD EPYC).", "r²SCAN+rVV10 single point, 3 runs (80 atoms): from 18 s (16 k-points) to 34 s (12 k-points, spin-polarised) on 16 vCPUs (AMD EPYC), summing to 76 s.", "r²SCAN+rVV10 relaxation, 4 runs (80 atoms): from 26 s (9 k-points, 8 steps) to 61 s (12 k-points, 11 steps) on 16 vCPUs (AMD EPYC), summing to 2.6 min.", "r²SCAN+rVV10 single point with band energies, 3 runs (80 atoms, 16 k-points): from 36 s (bands at 20 k-points) to 74 s (bands at 29 k-points) on 16 vCPUs (AMD EPYC), summing to 2.6 min.", "r²SCAN+rVV10+SOC single point with band energies (80 atoms, 16 k-points, bands at 10 k-points): 90 s on 16 vCPUs (AMD EPYC).", "Together these used 2.2 vCPU-hours."]}}